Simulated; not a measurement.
{"reaction": "[Ru(C₅H₇O₂)(H₂O)₄]²⁺ + e⁻ ⇌ [Ru(C₅H₇O₂)(H₂O)₄]⁺", "what": "Reduction of Ru(III) with 1 × acetylacetonate, at a net charge of +2, to Ru(II), with no proton", "ligand": {"name": "acetylacetonate", "as_a_neutral_molecule": "C₅H₈O₂", "SMILES_without_its_movable_protons,_and_with_its_donors_numbered": "CC(=[O:1])[CH-:3]C(C)=[O:2]"}, "about": "An equilibrium in water at 25 °C and infinite dilution, of the sort that decides what wet etches, cleans and polishes dissolve and keep in solution. A complex here has one central atom, and is given in its lowest form found, with whatever number of bound waters that has. Ions and ligands are crossed to fill series, so many of these species would really precipitate, polymerise or react further, or form too slowly to be seen, and none of that is considered.", "series": ["Reduction of M(III) with 1 × acetylacetonate, at a net charge of +2, to M(II), with no proton", "Reduction of Ru(III) with 1 × L, at a net charge of +2, to Ru(II), with no proton", "Reduction of Ru(III) with n × acetylacetonate, at a net charge of +3 − n, to Ru(II), with no proton", "Reduction of Ru(III) with 1 × acetylacetonate, at a net charge of q, to Ru(II), with no proton"], "method": {"solvent": "There are two models of the water, both inside a continuum. The fuller one gives each solute 12 explicit outer waters, beyond any that are bound to its centre. The other has no outer waters. The continuum has no hydrogen bonds, and hydrates small or highly charged ions too weakly, so without outer waters a reaction that neutralises charge is often too favourable by many powers of ten.", "structures": "The learned potential OrbMol-v2, with a cheap continuum and corrections from DFT, searched the number of bound waters, the donors, the protons' places, the shape and the conformation. The lowest forms were then relaxed in B3LYP-D4 by PySCF, in C-PCM water with SMD's radii, with def2-SVP on H to F, def2-TZVP on heavier atoms (less the main groups' f functions), and diffuse functions on N, chalcogens and halogens. They were ranked by their free energy in ωB97M-V, the main method, less 8 kJ/mol for each bound water, which is our estimate of its gain from outer waters. The lowest was given outer waters, as were any close second and any likely form with one or two more bound waters, which may last only among outer ones. The lowest of those was then taken, by that method and the potential's vibrations, or by DFT's own where those were in doubt. It's used in every method. The model with no outer waters uses the form from which that cluster was begun, which needn't be its own lowest. Except under its clusters, a species is described below as it is with no outer waters.", "outer_waters": "The learned potential searched about 250 arrangements of the outer waters on that form, and B3LYP-D4 relaxed the whole of the likeliest cluster in which the solute keeps its protons and ligands. Its vibrations are from one-sided differences of DFT's forces, less the potential's estimate of their anharmonic error. A solute X has the chemical potential of X(H₂O)₁₂, less that of (H₂O)₁₂ at a twelfth of the liquid's concentration. One minimum so stands for the liquid's many arrangements. Bound waters may come off as it relaxes, which leaves more than 12 outer ones, and those further ones are subtracted at water's own chemical potential. The solute's conformation isn't searched again among the waters, so it may keep an inner hydrogen bond that they would really open. A free ligand, or an ion with only water's ligands, usually has the mean of two or three independent searches. Any CCSD(T) value with outer waters is ωB97M-V's, plus what CCSD(T) changes in the reaction without them, in which each proton is for this counted as H₃O⁺ less H₂O. There is none if a species has another form among the waters.", "free_energies": "All methods share the terms for nuclear motion: a rigid rotor with B3LYP-D4's unscaled harmonic vibrations, from differences of its forces, with Grimme's free-rotor entropy for modes under about 100 cm⁻¹. Small imaginary wavenumbers, which waters' nearly free turns often give, count as real. The terms include the spin's multiplicity and the symmetry number, which for a complex and its clusters is that of its donors on the nearest ideal polyhedron, halved if it's chiral and its ligand isn't. A linear complex has the whole molecule's, if that is larger. Other forms, conformers and orbital degeneracy aren't counted. Solutes are at 1 mol/L, and water is the pure liquid.", "energies": "Final energies are single points by PySCF, in the def2-TZVPD basis with density fitting, in SMD's continuum of water at 25 °C, with SMD18's radii for Br and I and at least 2 Å for each metal. Elements past Kr have def2's scalar-relativistic core potentials, and there is no other relativity, no spin–orbit coupling and no counterpoise correction. The second continuum is C-PCM, with 1.2 times the van der Waals radii (1.32 Å for H, and at least 2.4 Å for metals) and no surface tensions. The values in a vacuum are on the same structures. There most ions with two or more negative charges don't bind their last electrons, which only the basis holds in. Open shells are unrestricted. Several fillings of the centre's open shell were tried where its levels lie close. ", "water": "With outer waters, a water molecule's chemical potential is the step from (H₂O)₁₂ to (H₂O)₁₃, by the means of about 16 searches of each. Without them, it's that of one molecule in the continuum, at 55.34 mol/L.", "protons": "With outer waters, the proton's chemical potential is calculated, as the step from (H₂O)₁₂ to H⁺(H₂O)₁₂. Without them it isn't calculated: its hydration free energy is −1112.5 kJ/mol, which Tissandier and colleagues derived from measurements (as given by Kelly, Cramer and Truhlar, J. Phys. Chem. B 111, 408).", "electrons": "The electron is at the standard hydrogen electrode, with H₂ gas at 1 bar calculated in the same method.", "properties": "Charges, spins and Wiberg's bond orders are of ωB97M-V's orbitals in SMD, in intrinsic atomic orbitals that are built on the free atoms' Hartree–Fock orbitals. The frontier levels are that calculation's too, where the lowest empty one is often a diffuse state, and the dipole is about the centre of mass.", "tests": "Of 464 species that were searched again with twice the starts, 13 came out over 14 kJ/mol lower with outer waters, which is 2.5 powers of ten in a constant, and 13 as much higher. The largest fall was 25 kJ/mol. Of 925 searches of outer waters on ions that had several, 1 ended over 25 kJ/mol above their middle one, or the lower of two. Such a stray is left out, but wouldn't be noticed in a complex with a ligand, which nearly always has only one. In 189 reactions with no outer waters, ωB97M-V/def2-QZVPPD was 2.9 kJ/mol from the main method on average (4.2% of their free energies' mean size). In 189 reactions with no outer waters, ωB97M-V by Psi4 was 0.9 kJ/mol from the main method on average (1.3% of their free energies' mean size).", "runs": "The runs below include those on rival forms, whose warnings needn't apply to the forms that are used."}, "doubts": ["Some of these results are doubtful; see the notes after them."], "results": [{"model": "with 12 outer waters", "equation": "[Ru(C₅H₇O₂)(H₂O)₄]²⁺ + e⁻ ⇌ [Ru(C₅H₇O₂)(H₂O)₄]⁺", "known_error": "Against 76 potentials that were measured, or follow from measured constants, ωB97M-V's values with 12 outer waters were 0.20 V off on average (34% of their mean size), with a mean error of +0.12. The other methods' average misses were: PBE0-D3(BJ) 0.19, r²SCAN-D4 0.31, CCSD(T) 0.08 (on 12). Between like-charged cases that differ only in the ion or the ligand, the 104 changes were off by 35% of their measured mean size, and 96% of the 83 of 0.2 V or more had the right sign. Within one oxidation state, the 46 changes were off by 14% of their measured mean size, and 100% of the 35 of 0.2 V or more had the right sign. The check of ωB97M-V, whose marks were 0.3 V, 50% and 85%, was passed. For the 13 with this case's charges, the mean error was +0.08, with a standard deviation of 0.17. For the 5 with this ion, the mean error was +0.05, with a standard deviation of 0.07. Too few have this ligand to give an error for those.", "scatter": "Independent searches of one solute's outer waters scatter by about 6 kJ/mol, which here is a standard deviation of about 0.08 in the value.", "standard potential against the hydrogen electrode, in V": {"ωB97M-V": 0.06, "PBE0-D3(BJ)": 0.0, "r²SCAN-D4": -0.31}, "agreement": "The 3 methods differ in sign, and span 0.37. They share the structures and the model of the water, whose errors aren't in that spread."}, {"model": "with no outer waters", "equation": "[Ru(C₅H₇O₂)(H₂O)₄]²⁺ + e⁻ ⇌ [Ru(C₅H₇O₂)(H₂O)₄]⁺", "known_error": "Against 76 potentials that were measured, or follow from measured constants, ωB97M-V's values with no outer waters were 0.47 V off on average (83% of their mean size), with a mean error of +0.43. The other methods' average misses were: PBE0-D3(BJ) 0.36, r²SCAN-D4 0.27, LC-ωPBE-D3(BJ) 0.44, CCSD(T) 0.29 (on 12). Between like-charged cases that differ only in the ion or the ligand, the 104 changes were off by 29% of their measured mean size, and 99% of the 83 of 0.2 V or more had the right sign. Within one oxidation state, the 46 changes were off by 18% of their measured mean size, and 100% of the 35 of 0.2 V or more had the right sign. The check of ωB97M-V, whose marks were 0.3 V, 50% and 85%, was missed. For the 13 with this case's charges, the mean error was +0.54, with a standard deviation of 0.17. For the 5 with this ion, the mean error was +0.47, with a standard deviation of 0.24. Too few have this ligand to give an error for those.", "standard potential against the hydrogen electrode, in V": {"ωB97M-V": 0.5, "PBE0-D3(BJ)": 0.19, "r²SCAN-D4": -0.04, "LC-ωPBE-D3(BJ)": 0.21}, "agreement": "The 4 methods differ in sign, and span 0.54, or 108% of ωB97M-V's value. They share the structures and the model of the water, whose errors aren't in that spread.", "in_another_continuum": {"ωB97M-V in C-PCM": 0.81}}], "free_energy's_parts_kJ_per_mol, with H₂ as the reductant": {"ωB97M-V energy in a vacuum": 527.3, "ωB97M-V SMD solvation": 562.2, "the protons' cited hydration": -1112.5, "B3LYP-D4 nuclear motion, with spin and symmetry": -25.2, "total with no outer waters": -48.3, "ωB97M-V change to the model with outer waters": 42.2, "total with 12 outer waters": -6.0}, "species": [{"species": "[Ru(C₅H₇O₂)(H₂O)₄]²⁺", "spin": "doublet", "spins_tried": ["doublet"], "ωB97M-V_⟨S²⟩": 0.754, "coordination_number": 6, "shape": "octahedral", "opposite_each_other": ["H₂O and H₂O", "H₂O and carbonyl O of C₅H₇O₂", "H₂O and carbonyl O of C₅H₇O₂"], "bonds_to_the_centre": [{"donor": "carbonyl O of C₅H₇O₂", "B3LYP-D4_lengths_Å": [1.971, 1.971], "ωB97M-V_bond_orders": [0.52, 0.52]}, {"donor": "H₂O", "B3LYP-D4_lengths_Å": [2.059, 2.06, 2.102, 2.103], "ωB97M-V_bond_orders": [0.37, 0.37, 0.31, 0.3]}], "ωB97M-V_charges_e": {"Ru": 1.39, "C₅H₇O₂": -0.28, "H₂O, on average": 0.22}, "ωB97M-V_spin_on_the_centre": 0.9, "most_positive_proton": {"on": "O", "ωB97M-V_charge_e": 0.452, "B3LYP-D4_bond_length_Å": 0.974}, "ωB97M-V_levels_eV": {"highest filled": -9.321, "lowest empty": -1.329}, "ωB97M-V_dipole_D": 11.15, "ωB97M-V_SMD_solvation_energy_kJ_per_mol": -864.0, "B3LYP-D4_zero_point_energy_kJ_per_mol": 565.1, "symmetry_number": 2, "searched": {"relaxations by the learned potential": 880, "constitutions ranked by DFT": 47, "forms that DFT began to relax": 12}, "B3LYP-D4_harmonic_wavenumbers_cm⁻¹": "51 74 82 95 112 130 144 151 163 166 170 180 185 202 212 240 248 273 288 319 395 399 421 436 446 487 518 526 532 554 568 665 675 711 753 763 780 827 833 957 974 1028 1032 1038 1048 1220 1306 1337 1360 1362 1419 1419 1430 1434 1555 1558 1596 1596 1598 1600 3039 3039 3115 3115 3167 3168 3230 3700 3704 3709 3712 3777 3780 3785 3785", "B3LYP-D4_atoms_Å": "Ru 0.000 0.000 0.000; C -1.333 1.454 -3.765; C -1.355 0.710 -2.464; O -0.243 0.737 -1.811; C -2.511 0.030 -2.048; C -2.639 -0.784 -0.911; C -3.910 -1.535 -0.649; O -1.711 -0.976 -0.035; H -2.300 1.408 -4.279; H -1.062 2.506 -3.578; H -0.551 1.026 -4.414; H -3.376 0.088 -2.707; H -4.306 -1.246 0.338; H -4.665 -1.342 -1.420; H -3.692 -2.615 -0.609; O -1.013 1.630 0.748; O 0.304 -0.722 1.952; O 1.816 1.053 0.117; O 0.972 -1.637 -0.784; H -1.337 1.546 1.662; H -0.556 2.488 0.685; H -0.436 -1.237 2.320; H 1.106 -1.256 2.091; H 2.618 0.515 0.240; H 1.996 1.646 -0.634; H 1.846 -1.462 -1.177; H 1.078 -2.396 -0.182", "its_clusters_with_outer_waters": [{"hydrogen_bonds_given_to_the_outer_waters": 8, "hydrogen_bonds_taken_from_them": 2, "ωB97M-V_charge_on_them_e": 0.63, "B3LYP-D4_bonds_to_the_centre_Å": {"carbonyl O of C₅H₇O₂": [2.003, 2.007], "H₂O": [2.031, 2.033, 2.06, 2.095]}, "ωB97M-V_chemical_potential_less_that_with_no_outer_waters_kJ_per_mol": -62.6}], "the_first_cluster's_B3LYP-D4_atoms_Å": "Ru 0.000 0.000 0.000; C -1.648 1.881 -3.492; C -1.587 1.056 -2.240; O -0.421 0.989 -1.695; C -2.743 0.430 -1.748; C -2.853 -0.368 -0.598; C -4.177 -0.959 -0.209; O -1.881 -0.658 0.197; H -2.654 1.896 -3.928; H -1.332 2.912 -3.262; H -0.933 1.479 -4.227; H -3.656 0.578 -2.323; H -4.463 -0.579 0.785; H -4.965 -0.716 -0.932; H -4.077 -2.052 -0.123; O -0.508 1.644 1.082; O 0.505 -1.040 1.705; O 1.978 0.686 -0.066; O 0.429 -1.666 -1.080; H -0.722 1.493 2.044; H 0.044 2.475 0.957; H -0.252 -1.207 2.315; H 1.308 -0.761 2.227; H 2.691 -0.007 -0.133; H 2.133 1.362 -0.769; H 1.203 -1.603 -1.717; H 0.550 -2.497 -0.524; O 3.861 -1.211 -0.253; H 3.683 -1.886 0.450; H 4.777 -0.922 -0.125; O 0.885 3.808 0.522; H 1.646 3.960 1.103; H 1.271 3.553 -0.347; O 1.714 2.660 -1.867; H 0.901 2.168 -2.120; H 2.169 2.901 -2.688; O 1.282 -6.049 -1.016; H 1.354 -6.855 -0.480; H 2.106 -6.024 -1.528; O 3.121 -2.897 1.759; H 2.984 -2.200 2.438; H 3.759 -3.520 2.140; O 1.195 0.623 5.119; H 1.512 1.477 5.452; H 0.361 0.828 4.634; O 2.650 -0.506 3.155; H 3.222 0.168 2.756; H 2.213 -0.067 3.935; O 2.549 -1.474 -2.629; H 2.741 -2.282 -3.130; H 3.189 -1.466 -1.880; O 0.813 -3.780 0.450; H 1.023 -4.603 -0.054; H 1.632 -3.541 0.943; O -1.914 -1.540 2.830; H -2.177 -1.307 1.914; H -1.715 -2.509 2.788; O -1.116 1.016 3.625; H -1.813 1.545 4.044; H -1.491 0.113 3.517; O -1.174 -4.134 2.361; H -0.453 -4.035 1.691; H -0.769 -4.618 3.096"}, {"species": "[Ru(C₅H₇O₂)(H₂O)₄]⁺", "spin": "singlet", "spins_tried": ["singlet"], "coordination_number": 6, "shape": "octahedral", "opposite_each_other": ["H₂O and H₂O", "H₂O and carbonyl O of C₅H₇O₂", "H₂O and carbonyl O of C₅H₇O₂"], "bonds_to_the_centre": [{"donor": "carbonyl O of C₅H₇O₂", "B3LYP-D4_lengths_Å": [2.021, 2.023], "ωB97M-V_bond_orders": [0.41, 0.41]}, {"donor": "H₂O", "B3LYP-D4_lengths_Å": [2.141, 2.144, 2.178, 2.181], "ωB97M-V_bond_orders": [0.28, 0.28, 0.24, 0.24]}], "ωB97M-V_charges_e": {"Ru": 0.9, "C₅H₇O₂": -0.53, "H₂O, on average": 0.16}, "most_positive_proton": {"on": "O", "ωB97M-V_charge_e": 0.433, "B3LYP-D4_bond_length_Å": 0.972}, "ωB97M-V_levels_eV": {"highest filled": -7.694, "lowest empty": 0.503}, "ωB97M-V_dipole_D": 8.89, "ωB97M-V_SMD_solvation_energy_kJ_per_mol": -301.8, "B3LYP-D4_zero_point_energy_kJ_per_mol": 558.6, "symmetry_number": 2, "searched": {"relaxations by the learned potential": 660, "constitutions ranked by DFT": 38, "forms that DFT began to relax": 5}, "B3LYP-D4_harmonic_wavenumbers_cm⁻¹": "144i 57i 57 61 70 71 87 118 120 121 125 143 154 167 186 234 244 253 265 304 353 357 374 384 435 463 518 524 542 565 572 621 652 664 675 681 684 694 812 947 966 1024 1034 1035 1040 1227 1292 1361 1365 1402 1424 1425 1429 1461 1545 1564 1590 1591 1592 1596 3031 3032 3104 3104 3153 3154 3210 3728 3731 3735 3736 3798 3803 3807 3808", "B3LYP-D4_atoms_Å": "Ru 0.000 0.000 0.000; C 4.015 -0.746 -1.356; C 2.628 -0.997 -0.820; O 1.902 0.052 -0.683; C 2.231 -2.314 -0.513; C 0.995 -2.755 0.002; C 0.784 -4.224 0.269; O -0.007 -2.003 0.277; H 4.554 -0.065 -0.677; H 3.947 -0.242 -2.334; H 4.591 -1.673 -1.467; H 2.977 -3.089 -0.691; H 1.670 -4.823 0.024; H -0.073 -4.586 -0.323; H 0.529 -4.373 1.331; O -2.070 0.010 0.690; O -0.072 2.153 -0.319; O 0.734 0.240 2.000; O -0.700 -0.306 -2.000; H 0.125 -0.098 2.678; H -1.074 0.496 -2.401; H 0.794 2.523 -0.560; H -2.219 0.554 1.481; H 0.894 1.167 2.243; H 0.015 -0.577 -2.601; H -2.377 -0.879 0.936; H -0.358 2.667 0.454", "its_clusters_with_outer_waters": [{"hydrogen_bonds_given_to_the_outer_waters": 7, "hydrogen_bonds_taken_from_them": 5, "ωB97M-V_charge_on_them_e": 0.22, "B3LYP-D4_bonds_to_the_centre_Å": {"carbonyl O of C₅H₇O₂": [2.04, 2.041], "H₂O": [2.14, 2.151, 2.178, 2.179]}, "ωB97M-V_chemical_potential_less_that_with_no_outer_waters_kJ_per_mol": -27.4}], "the_first_cluster's_B3LYP-D4_atoms_Å": "Ru 0.000 0.000 0.000; C 4.047 -1.048 -1.140; C 2.653 -1.193 -0.590; O 1.942 -0.123 -0.616; C 2.224 -2.438 -0.094; C 0.982 -2.758 0.486; C 0.742 -4.144 1.021; O -0.003 -1.944 0.620; H 4.588 -0.277 -0.567; H 3.996 -0.700 -2.185; H 4.609 -1.988 -1.099; H 2.952 -3.247 -0.140; H 1.588 -4.815 0.829; H -0.170 -4.565 0.568; H 0.568 -4.089 2.109; O -2.084 0.158 0.616; O -0.068 2.085 -0.626; O 0.674 0.587 1.957; O -0.599 -0.654 -1.948; H -0.044 0.517 2.654; H -1.568 -0.540 -2.068; H 0.723 2.293 -1.179; H -2.254 1.002 1.124; H 0.954 1.516 1.969; H -0.177 -0.123 -2.681; H -2.289 -0.573 1.244; H -0.026 2.708 0.147; O -3.277 -0.002 -1.779; H -3.059 -0.009 -0.814; H -4.121 -0.466 -1.883; O 0.538 0.788 -3.911; H 1.209 1.308 -3.420; H -0.140 1.449 -4.190; O -2.032 -1.945 2.361; H -1.272 -2.188 1.775; H -2.610 -2.720 2.414; O 2.217 2.059 -2.093; H 2.370 1.249 -1.542; H 3.021 2.597 -2.041; O -3.591 4.007 0.048; H -3.253 3.518 -0.748; H -4.511 4.240 -0.147; O -1.459 2.590 -4.557; H -1.136 3.469 -4.806; H -1.836 2.700 -3.649; O -0.126 3.769 1.470; H -0.564 4.618 1.195; H 0.636 4.008 2.018; O -2.410 2.614 -1.973; H -2.852 1.735 -1.992; H -1.558 2.439 -1.503; O -2.469 2.393 2.012; H -3.034 2.945 1.425; H -1.593 2.839 1.970; O 2.780 -0.954 3.017; H 2.051 -0.425 2.626; H 2.903 -0.577 3.901; O -1.276 0.339 3.759; H -1.900 1.007 3.420; H -1.634 -0.517 3.437; O -1.642 5.847 0.661; H -2.403 5.280 0.383; H -1.347 6.292 -0.147"}], "notes_on_the_results": {"doubts": ["[Ru(C₅H₇O₂)(H₂O)₄]⁺: It has an imaginary wavenumber of 144i cm⁻¹, which was counted as real, so it may not be a minimum."]}, "run_times": ["a search by a learned potential (OrbMol-v2, with a cheap continuum), with single points by B3LYP-D4 in C-PCM water in PySCF, 3 runs (30 to 33 atoms): 384 to 502 s each on 16 vCPUs (Intel Xeon).", "relaxation of the likeliest forms by B3LYP-D4 in C-PCM water, in PySCF, 2 runs (30 atoms): 1,470 to 1,574 s each on 16 vCPUs (AMD EPYC, Intel Xeon).", "a search by a learned potential (OrbMol-v2, with a cheap continuum), with single points and forces by B3LYP-D4 in C-PCM water in PySCF, 4 runs (30 atoms): 543 to 873 s each on 16 vCPUs (AMD EPYC, Intel Xeon).", "a search by a learned potential (OrbMol-v2, with a cheap continuum), with single points by B3LYP-D4 in C-PCM water in PySCF (3 atoms): 18 s on 8 vCPUs (AMD EPYC).", "relaxation of the likeliest forms by B3LYP-D4 in C-PCM water, in PySCF (3 atoms): 17 s on 4 vCPUs (AMD EPYC).", "vibrations by B3LYP-D4 in C-PCM water, in PySCF, 2 runs (2 to 3 atoms): 5 to 7 s each on 4 vCPUs (AMD EPYC).", "def2-TZVPD single points in PySCF, in four functionals in SMD water, and in ωB97M-V also in C-PCM and a vacuum, 7 runs (2 to 27 atoms): 5 to 1,803 s each on 4 vCPUs (AMD EPYC, Intel Xeon).", "vibrations by B3LYP-D4 in C-PCM water, in PySCF, 2 runs (27 atoms): 1,114 to 1,562 s each on 16 vCPUs (AMD EPYC).", "a search of outer waters by a learned potential (OrbMol-v2, with a cheap continuum), 2 runs (63 atoms): 1,030 to 1,397 s each on 32 vCPUs (AMD EPYC).", "relaxation with outer waters by B3LYP-D4 in C-PCM water, in PySCF (63 atoms): 1,944 s on 32 vCPUs (AMD EPYC).", "vibrations with outer waters by B3LYP-D4 in C-PCM water, in PySCF, 8 runs (63 atoms): 2,047 to 2,664 s each on 32 vCPUs (AMD EPYC, Intel Xeon).", "def2-TZVPD single points in PySCF, in three functionals in SMD water, 2 runs (63 atoms): 1,295 to 1,710 s each on 32 vCPUs (AMD EPYC).", "relaxation of the likeliest forms by B3LYP-D4 in C-PCM water, in PySCF, 2 runs (27 atoms): 242 to 1,227 s each on 8 vCPUs (AMD EPYC, Intel Xeon).", "relaxation with outer waters by B3LYP-D4 in C-PCM water, in PySCF (63 atoms): 1,277 s on 16 vCPUs (AMD EPYC).", "relaxation by B3LYP-D4 in C-PCM water, in PySCF (2 atoms): 17 s on 4 vCPUs (AMD EPYC)."]}